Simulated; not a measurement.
{"formula": "Sc2Co2Ge", "space_group": "C2/c", "property": "altermagnetism and spin splitting", "method": {"name": "r²SCAN", "program": "The DFT code and BoltzTraP2 26.3.1", "known_error": "Its classing of a given order agreed with a second analysis for all 137 antiferromagnets in our tests, and r²SCAN overstated the largest splitting by 40% in the one metal that we set against photoemission (Yang et al., arXiv:2405.12575)."}, "notes": ["The remaining notes are on the crystal's structure and ground state.", "r²SCAN puts the magnetic metals Cr, Fe and Co too low in energy beside many of their compounds, so one that has been made can seem unstable, most of all where that element is among its competing phases.", "r²SCAN can give a metal moments that are too large, or that the real one lacks, and can choose the wrong order."], "values": {"is_altermagnet": true, "largest_spin_moment_within_a_sphere_μB": 1.01, "wave_type": "d", "mean_splitting_in_the_top_1_eV_of_filled_states_eV": 0.111, "mean_splitting_in_the_bottom_1_eV_of_empty_states_eV": 0.094, "largest_splitting_in_those_filled_states_eV": 0.632, "largest_spin_polarisation_of_a_current_percent": 14, "is_clearly_below_other_sorts_of_order": null, "best_other_order_less_best_altermagnet_meV_per_magnetic_atom": 7.9}, "structure": {"cell": {"a": 8.787, "b": 5.069, "c": 7.259, "beta": 104.4}, "sites": [["Sc", "8f", 0.1482, 0.1505, 0.1474], ["Co", "8f", 0.1402, 0.3564, 0.5018], ["Ge", "4e", 0, 0.6492, 0.25]], "relaxed_in": "r²SCAN", "starting_structure": "a calculated one from the Alexandria database"}, "ground_state": {"method": "r²SCAN", "program": "dft", "energy_above_hull_meV_per_atom": 103, "magnetic_order": "antiferromagnetic"}, "notes_on_the_results": {"notes": ["In the calculated order, spins are parallel out to 2.86 Å, and opposed in all of the Co–Co pairs at 3.87 Å and in all at 3.91 Å. The real crystal's pattern can be another.", "It is an altermagnet, of d-wave type. No translation or inversion takes one spin's atoms to the other's, but a twofold rotation does. So the two spins' bands are split, with a sign that changes across two surfaces through Γ. Of the orders that were searched, the best that isn't an altermagnet lies 19 meV per Co higher. That compares the best order of each sort on the structure and k-points of the search's rougher runs, and so leaves out what each gains by relaxing. An order that alternates from cell to cell is no altermagnet. For each of the 5 distinct ways to double the cell, the one that is most like this order was also run, with no atom moved from this order's own relaxed structure. The lowest of those, which alternates across the (001) planes, lies 7.9 meV per Co higher. The energy that is given for the best other order counts the lowest of the doubled cells too.", "The splittings leave out spin–orbit coupling, and are between each band and the same band of the other spin at its k-point. A mean splitting is over a mesh of 1,009 k-points that is skewed to keep off the planes where symmetry allows no splitting. The largest splitting found in the top 1 eV of the filled states is 0.63 eV, between −0.93 and −0.30 eV from the Fermi level, at a point near k = (0.36, 0.3, −0.45). Bands are paired in order of energy, which understates a splitting where they cross. By BoltzTraP2, at 300 K and with one relaxation time for both spins, a current is polarised by up to 14%, one way roughly along [0 1 1] and the other way roughly along [0 1 −1]. Here k is in the reciprocal axes of the conventional cell."]}, "run_times": {"this_property": ["r²SCAN single point with band energies (10 atoms, 576 k-points, bands at 504 k-points, spin-polarised): 35 s on 16 vCPUs (AMD EPYC).", "BoltzTraP2, band interpolation and Boltzmann transport for one spin (10 atoms, 7 bands, 642 irreducible k-points): 4 s on 16 vCPUs (AMD EPYC).", "r²SCAN single point, 6 runs (spin-polarised): from 20 s to 75 s (both of those: 20 atoms, 120 k-points) on 16 vCPUs, summing to 3.3 min.", "Together these used 63 vCPU-minutes."]}}